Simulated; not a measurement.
{"formula": "LiNbO3", "space_group": "R-3c", "property": "infrared spectrum", "method": {"name": "r²SCAN, from the harmonic vibrations at Γ and the Born charges", "program": "dft", "known_error": "In our tests of r²SCAN on 200 measured infrared and Raman lines of 41 crystals, half of the frequencies were within 1.6% and nine in ten within 7%, soft ones worst, but no intensity was compared with a measurement."}, "notes": ["By symmetry, the optical modes are A1g + 4Eg, seen in Raman spectra alone; 3A2u + 5Eu, seen in infrared spectra alone; and 2A1u + 3A2g, seen in neither.", "The lines are at their harmonic, transverse frequencies, and a negative one is imaginary. Stability away from Γ wasn't calculated. Only some are described one by one, mostly the strongest. Intensities are areas, averaged over directions and for a mole of the formula as it's written. A relative one has the largest as 100, and is null where symmetry forbids the line. Brackets give the direction of the field that is absorbed. Only the main shares of the kinetic energy are given. A line with no motion named may still stretch bonds.", "The remaining notes are on the crystal's structure and ground state.", "The gap in r²SCAN is typically 20 to 30% too narrow, by our tests."], "caution": "Some of these results are doubtful; see the notes after them.", "values": {"infrared_active_lines": 8, "strongest_line_cm-1": null, "as_calculated_for_the_unstable_structure": {"strongest_line_cm-1": null, "its_intensity_km_per_mol": null, "total_intensity_km_per_mol": 11203, "highest_polar_longitudinal_frequency_cm-1": 839, "lines": [{"frequency_cm-1": -217, "symmetry": "A2u (∥ c)", "relative_intensity": 68, "raman_active": false, "kinetic_energy": "O 57%, Li 26%, Nb 16%", "motion": "stretches Nb–O"}, {"frequency_cm-1": -121, "symmetry": "Eu (⊥ c)", "relative_intensity": 100, "raman_active": false, "kinetic_energy": "Nb 53%, O 46%", "motion": "stretches Nb–O"}, {"frequency_cm-1": 46, "symmetry": "A2u (∥ c)", "relative_intensity": 12, "raman_active": false, "kinetic_energy": "Li 67%, Nb 21%"}, {"frequency_cm-1": 383, "symmetry": "Eu (⊥ c)", "relative_intensity": 26, "raman_active": false, "kinetic_energy": "Nb 75%, O 22%", "motion": "stretches Nb–O"}, {"frequency_cm-1": 439, "symmetry": "Eu (⊥ c)", "relative_intensity": 28, "raman_active": false, "kinetic_energy": "Li 86%", "motion": "stretches Li–O"}, {"frequency_cm-1": 470, "symmetry": "A2u (∥ c)", "relative_intensity": 27, "raman_active": false, "kinetic_energy": "O 98%", "motion": "stretches Nb–O"}, {"frequency_cm-1": 518, "symmetry": "Eu (⊥ c)", "relative_intensity": 24, "raman_active": false, "kinetic_energy": "O 97%", "motion": "stretches Nb–O"}, {"frequency_cm-1": 883, "symmetry": "A2g", "relative_intensity": null, "raman_active": false, "kinetic_energy": "O 100%", "motion": "stretches Nb–O"}], "all_absorbing_lines_cm-1": [-217, -121, 46, 194, 383, 439, 470, 518], "their_relative_intensities": [68, 100, 12, 1, 26, 28, 27, 24]}}, "structure": {"cell": {"a": 5.185, "c": 13.689}, "sites": [["Li", "6a", 0, 0, 0.25], ["Nb", "6b", 0, 0, 0], ["O", "18e", 0.3785, 0, 0.25]], "relaxed_in": "r²SCAN", "starting_structure": "a calculated one from the Materials Project"}, "ground_state": {"method": "r²SCAN", "program": "dft", "energy_above_hull_meV_per_atom": 32, "magnetic_order": "none"}, "notes_on_the_results": {"notes": ["The mode at 121i cm⁻¹ would give the strongest line if its frequency were real. No line or strength counts as a value, since the structure is unstable.", "The Born charges, as means over directions and each element's atoms, are 1.12 for Li, 8.49 for Nb and −3.20 for O.", "An imaginary frequency means that in r²SCAN the crystal would distort along that vibration. Moving the atoms along the vibration at 217i cm⁻¹ would lower the space group to R3c.", "The remaining notes are on the crystal's structure and ground state.", "The crystal lies 32 meV per atom above another structure of this formula, a measured one (COD 2101175) in space group R3c."]}, "run_times": {"this_property": ["r²SCAN DFPT Γ-point phonons, permittivity and Born charges with their ground state (10 atoms, 108 k-points, 144-point k-mesh for the field's response in a reduced basis): 73 s on 16 vCPUs (Intel Xeon)."]}}